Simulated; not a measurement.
{"formula": "NaInP2O7", "space_group": "P2_1/c", "property": "large polarons", "method": {"name": "r²SCAN, by Fröhlich's model and Feynman's solution of it, from the band masses, the Born charges and the vibrations at Γ", "program": "dft", "known_error": "In our tests on six simple semiconductors and halides, the electrons' coupling lay within 20% of the value that follows from measurements in five (listed by Devreese, arXiv:cond-mat/0004497) and was half of it in CuCl (whose measured phonon we took from memory), and holes, edges of d or f bands and compounds of Pb, Bi or Po weren't tested."}, "notes": ["Spin–orbit coupling is left out. Where an edge is made of the levels of In, other than s levels, it can change that carrier's mass severalfold, and the other values change with the mass.", "Masses are in electron masses, at the polar phonons' energy from each band edge, and α is the Fröhlich coupling. The model leaves out short-range forces, which can trap a carrier whatever its α.", "The remaining notes are on the crystal's structure and ground state.", "The gap in r²SCAN is typically 20 to 30% too narrow, by our tests."], "caution": "Some of these results are doubtful; see the notes after them.", "values": {"electron_frohlich_coupling": 2.97, "electron_polaron_binding_meV": 166, "electron_polaron_mass_m_e": 0.92, "hole_frohlich_coupling": 8.23, "hole_polaron_binding_meV": null, "hole_polaron_mass_m_e": null, "mean_longitudinal_polar_phonon_meV": 54}, "structure": {"cell": {"a": 7.51, "b": 8.166, "c": 9.863, "beta": 112.19}, "sites": [["Na", "4e", 0.2163, 0.0199, 0.215], ["In", "4e", 0.2458, 0.0037, 0.7498], ["P", "4e", 0.1727, 0.7169, 0.9532], ["P", "4e", 0.4253, 0.2481, 0.0386], ["O", "4e", 0.0405, 0.5881, 0.8573], ["O", "4e", 0.1237, 0.609, 0.3937], ["O", "4e", 0.2, 0.7134, 0.1138], ["O", "4e", 0.3216, 0.2246, 0.8747], ["O", "4e", 0.3233, 0.1284, 0.5954], ["O", "4e", 0.371, 0.6661, 0.9356], ["O", "4e", 0.4686, 0.0885, 0.1259]], "relaxed_in": "r²SCAN", "starting_structure": "a measured one from the Crystallography Open Database"}, "ground_state": {"method": "r²SCAN", "program": "dft", "energy_above_hull_meV_per_atom": 0, "magnetic_order": "none"}, "notes_on_the_results": {"notes": ["ε∞ is 2.61 and ε₀ is 7.28, and 1/ε∞ − 1/ε₀, as a mean over directions, is 0.245. The longitudinal polar modes that screen most lie between 21 and 153 meV. One mean stands for them only roughly.", "Electrons, at Γ: the conductivity mass is 0.49, and α uses ⟨√m⟩² = 0.49. Summed over the polar modes, α is 2.97, and with a mean phonon of 54 meV the length √(ħ/2mω) is 12.0 Å. The polaron is bound by 166 meV, and its mass is 0.92.", "Holes, at Γ: the conductivity mass is 3.1, and α uses ⟨√m⟩² = 3.8. Summed over the polar modes, α is 8.23, and with a mean phonon of 54 meV the length √(ħ/2mω) is 4.3 Å. The polaron is bound by 543 meV, and its mass is 430. With the band's anisotropy, the coupling is taken to add to the polaron's mass as α = 10.43 would in a round band. By direction and band, the masses run from about 1.5 to 15 or more, so one mass stands for them only roughly. The polaron's binding and mass count as no value, since so strongly coupled a carrier may well trap itself and hop, which a large polaron's model doesn't describe."]}, "run_times": {"this_property": ["r²SCAN DFPT Γ-point phonons, permittivity and Born charges with their ground state (44 atoms, 3×3×3 k-mesh, further k-points of its own for the field's response): 5.3 min on 16 vCPUs (Intel Xeon).", "r²SCAN single point with band energies (44 atoms, 3×3×3 k-mesh, bands at 105 k-points): 23 s on 16 vCPUs (AMD EPYC).", "Together these used 91 vCPU-minutes."]}}